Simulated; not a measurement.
{"formula": "Y2RhIr", "space_group": "Fm-3m", "property": "Bader charges", "method": {"name": "r²SCAN, with Bader's analysis of the density", "program": "our DFT code", "known_error": "In our tests on over 100 crystals, our DFT code's and VASP's mean charges of an element differed by 0.01 e in the median, and by about 0.3 e at most, in perchlorates, where our DFT code's match a calculation with all the electrons."}, "notes": ["A Bader charge is not an oxidation state: in a salt it's usually smaller, and in an alloy it also counts how the atoms share the space.", "Our own script averages the atoms' charges, and gives any maximum of the density on a bond between two like atoms of a non-metal or metalloid to those atoms.", "Electrons between the atoms, as in an electride, count as an atom's unless the density has a maximum there.", "The values leave out spin–orbit coupling."], "structure": {"cell": {"a": 6.829}, "sites": [["Y", "8c", 0.25, 0.25, 0.25], ["Rh", "4a", 0, 0, 0], ["Ir", "4b", 0.5, 0.5, 0.5]], "relaxed_in": "r²SCAN", "starting_structure": "a calculated one from the Materials Project"}, "values": {"mean_charges_e": {"Y": 1.65, "Rh": -1.35, "Ir": -1.96}, "mean_basin_volumes_Å3": {"Y": 14.0, "Rh": 23.7, "Ir": 27.8}}, "ground_state": {"method": "r²SCAN", "program": "our DFT code", "energy_above_hull_meV_per_atom": 0, "magnetic_order": "none"}, "run_times": {"this_property": ["Our DFT code, r²SCAN single point with Bader charges (4 atoms, 14×14×14 k-mesh): 10 s on 4 vCPUs (AMD EPYC)."]}}